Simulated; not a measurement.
{"formula": "Zr13Co2", "space_group": "P-1", "property": "orbital make-up of the electronic states", "method": {"name": "r²SCAN, with Löwdin's projections of the states", "program": "our DFT code", "known_error": "In our tests on 61 crystals, our DFT code and VASP agreed within 0.05 eV on a centre and 1 point on a share nine times in ten, but another choice of orbitals often changes a share by 10 to 60% of itself, and typically moves a centre by 0.1 eV, or by 0.3 for an early metal's d and 0.7 for a metal's p."}, "notes": ["Our DFT code projects the states on free atoms' orbitals, made orthogonal by Löwdin's method, and our own script averages over energy, so counts and shares are approximate.", "A shell's centre is the mean energy of the middle 80% of its filled states, over all its element's atoms, and its marks are the means around their 10% and 90% points. Its count includes its share of the bonds, so a formally empty shell has one too.", "Energies are from the Fermi level, and states are counted down to −12 eV, or −17 for Zr 4d. A shell may have gaps between its marks, so its centre is a mean and needn't be a level. Weight in a distant band can pull a mark far out, and the centre too.", "Densities of states are of both spins, and are converged to about 5%, except beside narrow peaks and in dips. Those at the Fermi level are averaged over about 0.1 eV, so beside a steep edge they take in its tail.", "The rest of the states lies in shells that aren't named, such as most elements' outer s, or in no orbital, as between the atoms. Most metals' empty p shells aren't projected on, so their neighbours' counts and shares take in part of that weight.", "The remaining notes are on the crystal's structure and ground state.", "r²SCAN puts the magnetic metals Cr, Fe and Co too low in energy beside many of their compounds, so one that has been made can seem unstable, most of all where that element is among its competing phases."], "structure": {"cell": {"a": 5.697, "b": 5.942, "c": 9.773, "alpha": 96.95, "beta": 98.13, "gamma": 90.8}, "sites": [["Zr", "1a", 0, 0, 0], ["Zr", "2i", 0.0938, 0.9252, 0.319], ["Zr", "2i", 0.2063, 0.6695, 0.5728], ["Zr", "2i", 0.2296, 0.42, 0.2605], ["Zr", "2i", 0.2658, 0.4221, 0.9007], ["Zr", "2i", 0.3861, 0.2007, 0.5859], ["Zr", "2i", 0.4315, 0.9235, 0.8469], ["Co", "2i", 0.2905, 0.7248, 0.1112]], "relaxed_in": "r²SCAN", "starting_structure": "a calculated one from the Alexandria database"}, "values": {"filled_shells": {"Zr 4d": {"electrons_per_atom": 3.1, "centre_eV": -1.49, "lower_mark_eV": -2.9, "upper_mark_eV": -0.3}, "Co 3d": {"electrons_per_atom": 7.9, "centre_eV": -2.04, "lower_mark_eV": -2.8, "upper_mark_eV": -0.9}}, "states_at_the_fermi_level_per_eV_per_atom": 0.99, "mean_states_per_eV_per_atom_in_ranges_from_the_fermi_level": {"−1.5 to 0 eV": 1.18, "−0.3 to 0 eV": 1.19, "0 to 0.3 eV": 0.96, "0 to 1.5 eV": 1.15}, "shares_at_the_fermi_level_percent": {"Zr 4d": 80, "Co 3d": 7, "the rest": 13}, "states_at_the_fermi_level_per_eV_per_atom_of_its_element": {"Zr 4d": 0.92, "Co 3d": 0.49}}, "ground_state": {"method": "r²SCAN", "program": "our DFT code", "energy_above_hull_meV_per_atom": 85, "magnetic_order": "none"}, "notes_on_the_results": {"notes": ["Within 1.5 eV of the Fermi level the density of states, per eV and atom and averaged over about 0.1 eV, is highest (1.44) at +1.00 eV. Within 1.5 eV of the Fermi level it is lowest (0.94) at −1.20 eV."]}, "run_times": {"this_property": ["Our DFT code, r²SCAN single point with density of states (15 atoms, 168 k-points, 924-point k-mesh for the density of states): 98 s on 16 vCPUs (AMD EPYC)."]}}